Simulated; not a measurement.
{"formula": "Sc3Sn4", "space_group": "Cmcm", "property": "Mössbauer parameters", "of": {"nucleus": "119Sn"}, "method": {"name": "r²SCAN", "program": "dft", "known_error": "In our tests its isomer shifts missed 27 measured ones by 0.12 mm/s on average, and its splittings were typically a quarter off, and too large for tin(II)."}, "notes": ["The parameters are for atoms at rest. Velocities are for the γ ray of 23.87 keV. The splitting has the sign of eQVzz, for the excited level's tabulated quadrupole moment Q of −132 mb (Stone, IAEA, INDC(NDS)-0833, 2021). A site's number counts its element's sites in the structure's order.", "The isomer shift is against CaSnO₃ or SnO₂, from the density at the nucleus by a straight line that is fitted to the measured shifts of 27 sites. How well it ranks similar crystals hasn't been tested.", "Spin–orbit coupling is left out, which can move the gradients at and beside Sn. In our tests it moved some heavy elements' by next to nothing, and Bi's in Bi₂Se₃ by over half."], "values": {"sites": {"Sn1": {"isomer_shift_mm_per_s": 2.34, "quadrupole_splitting_mm_per_s": -2.74, "Vzz_1e21_V_per_m2": 30.4, "asymmetry": 0.73, "Vzz_axis": "at 43° to its shortest bond (to Sn)"}, "Sn2": {"isomer_shift_mm_per_s": 1.96, "quadrupole_splitting_mm_per_s": 0.62, "Vzz_1e21_V_per_m2": -7.13, "asymmetry": 0.52, "Vzz_axis": "along a"}, "Sn3": {"isomer_shift_mm_per_s": 1.94, "quadrupole_splitting_mm_per_s": -1.75, "Vzz_1e21_V_per_m2": 19.6, "asymmetry": 0.71, "Vzz_axis": "towards a neighbouring Sn"}}, "mean_isomer_shift_mm_per_s": 2.05}, "structure": {"cell": {"a": 4.156, "b": 10.904, "c": 14.966}, "sites": [["Sc", "4c", 0, 0.0859, 0.25], ["Sc", "8f", 0, 0.3449, 0.0976], ["Sn", "4a", 0, 0, 0], ["Sn", "4c", 0, 0.8206, 0.25], ["Sn", "8f", 0, 0.362, 0.6089]], "relaxed_in": "r²SCAN", "starting_structure": "a guess, made by putting other elements into a structure that a learned potential had relaxed, and scaling its cell"}, "ground_state": {"method": "r²SCAN", "program": "dft", "energy_above_hull_meV_per_atom": 73, "magnetic_order": "none"}, "notes_on_the_results": {"notes": ["By Löwdin's projections, Sn1's valence shell holds 1.51 s and 2.77 p electrons, of which the p orbital along the axis of Vzz holds 0.68 electrons, and the two across it 1.05 each on average; Sn2's valence shell holds 1.43 s and 3.11 p electrons, of which the p orbital along the axis of Vzz holds 1.15 electrons, and the two across it 0.98 each on average; Sn3's valence shell holds 1.43 s and 3.15 p electrons, of which the p orbital along the axis of Vzz holds 0.84 electrons, and the two across it 1.15 each on average. These counts move charge from anions to cations, so they compare only between sites with like neighbours, and to about 0.03 electron. In our tests such counts followed large changes of a gradient, but not always those of about 10%. In a few test crystals an s electron was worth about +3.6 mm/s of shift, and a p electron −0.4."]}, "run_times": {"this_property": ["r²SCAN single point with electric field gradients, 2 runs (14 atoms): 10 s (288 k-points) and 20 s (576 k-points) on 16 vCPUs (AMD EPYC).", "r²SCAN single point (14 atoms, 288 k-points): 14 s on 16 vCPUs (AMD EPYC).", "Together these used 12 vCPU-minutes."]}}